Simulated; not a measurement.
{"formula": "GdCmV2O8", "space_group": "I-4m2", "property": "refractive index and optical absorption", "method": {"name": "r²SCAN by independent particles, moved to HSE06's gap, without excitons, local fields, phonons or spin–orbit coupling", "program": "dft", "known_error": "We have no test on magnets, and in our tests on 54 other crystals with direct gaps over 1.2 eV, it missed the refractive index measured below the gap by 3% on average."}, "notes": ["Spin–orbit coupling, which is left out, narrows the band gap by an estimated 0.75 eV, and may move the onsets by as much.", "The onsets share the error of HSE06's gap. We have no test on such magnets, and in our tests on four magnetic dioxides of actinides HSE06 missed the measured gap by 0.3 eV on average.", "The remaining notes are on the crystal's structure and ground state.", "Nearly all the compounds of Cm from which the hull is built are copies of like elements' compounds, so a missing competing phase is likelier than usual.", "The gap in r²SCAN is typically 20 to 30% too narrow, by our tests.", "With spin–orbit coupling a gap in r²SCAN is usually too narrow, so it needn't be nearer the real one than the gap without.", "r²SCAN can choose the wrong magnetic order, or give one to a crystal that really has none."], "structure": {"cell": {"a": 7.259, "c": 6.375}, "sites": [["Gd", "2a", 0, 0, 0], ["Cm", "2c", 0, 0.5, 0.25], ["V", "2b", 0, 0, 0.5], ["V", "2d", 0, 0.5, 0.75], ["O", "8i", 0.1804, 0, 0.6722], ["O", "8i", 0.3169, 0, 0.0811]], "relaxed_in": "r²SCAN", "starting_structure": "a guess, made by putting other elements into another crystal's structure, with its cell estimated from like compounds, by learned potentials and a fit to DFT's volumes"}, "values": {"refractive_index_at_long_wavelengths": 2.05, "electronic_permittivity": 4.19, "refractive_index_at_589_nm": 2.1, "refractive_index_at_589_nm_by_polarisation": {"across c": 2.04, "along c": 2.2}, "birefringence_at_long_wavelengths": 0.147, "birefringence_at_589_nm": 0.158, "abbe_number": 29, "onset_of_direct_absorption_at_1_per_μm_eV": 4.45, "onset_above_band_gap_eV": 0.33, "onset_of_direct_absorption_at_10_per_μm_eV": 4.94, "direct_absorption_at_589_nm_per_μm": 0, "efficiency_of_an_ideal_solar_cell_0.5_μm_thick_by_direct_absorption_percent": 0.0}, "ground_state": {"method": "r²SCAN", "program": "dft", "energy_above_hull_meV_per_atom": 1, "magnetic_order": "ferrimagnetic"}, "notes_on_the_results": {"notes": ["Every transition is moved up by 1.54 eV, which makes the least direct gap 4.12 eV, as in HSE06. That is also its band gap.", "The transition across r²SCAN's least direct gap, at Γ, is weak: its Kane energy 2|p|²/m is 0.21 eV, as a mean over polarisations (0.31 across c and 0.00 along c). That is summed over the 2 transitions within about 0.03 eV of the lowest. The first transition at that point whose mean Kane energy is 1 eV or more lies 1.27 eV higher.", "Direct absorption that is under 1 per μm, but can still matter in a thick piece, begins at the least direct gap of 4.12 eV.", "The polarisations' onsets lie close together: their spread, from where one reaches 1 per μm to where all do, is 0.01 eV.", "Up to 11 eV, the mean ε₂, smoothed by 0.1 eV, has peaks of 2.2 at 5.1 eV, 5.0 at 6.0 eV, 4.9 at 6.8 eV and 5.9 at 8.6 eV.", "In a magnet one shift for all transitions is crude, and those within an ion's own shell, which colour many such crystals, are missing. If p, d or f levels of Cm form a band edge, spin–orbit coupling mixes them, which can brighten a weak or forbidden transition, though not one that parity forbids. r²SCAN misplaces the f levels of Gd and Cm, so the transitions from or to them are unreliable."]}, "run_times": {"this_property": ["HSE06 single point with band energies (12 atoms, 45 k-points, bands at 4 k-points, spin-polarised): 71 s on 16 vCPUs (AMD EPYC).", "r²SCAN single point with independent-particle optics, 2 runs (12 atoms, 6×6×6 k-mesh, spin-polarised): 91 s (1 k-point for the optics, 54 empty bands) and 11 min (71 empty bands, k·p interpolation between the k-points) on 4 vCPUs (Intel Xeon).", "Together these used 69 vCPU-minutes."]}}